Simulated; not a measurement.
{"formula": "Nb2.25Ta0.75B4", "space_group": "Immm", "property": "random alloy", "of": {"alloy": "(Nb1-xTax)3B4", "x": 0.25}, "method": {"name": "r²SCAN on a special quasirandom cell of 56 atoms, at 0 K and without the entropy of mixing", "program": "The DFT code, and icet 4.0 for the arrangement", "known_error": "We have no test on such alloys, and in our tests on eight alloys of two metals, the mixing energy missed the measured or fitted one by 17 meV per atom on average, and by 48 in Cu–Au."}, "notes": ["Neither end member was found to have moments, and the cell was calculated without spin.", "Ta is spread evenly over 2 kinds of site, though real atoms may prefer one.", "The formation energy is relative to bcc Nb, bcc Ta and α-rhombohedral B."], "values": {"mixing_energy_meV_per_atom": -1.7, "interaction_parameter_eV_per_shared_site": -0.021, "formation_energy_eV_per_atom": -0.836, "density_g_per_cm3": 8.84, "volume_Å3_per_atom": 10.42, "volume_above_vegards_law_percent": 0.0}, "structure": {"cell": {"a": 3.14, "b": 3.301, "c": 14.072}, "sites": [[{"Nb": 0.75, "Ta": 0.25}, "2a", 0, 0, 0], [{"Nb": 0.75, "Ta": 0.25}, "4j", 0.5, 0, 0.185], ["B", "4i", 0, 0, 0.4358], ["B", "4j", 0.5, 0, 0.3674]], "relaxed_in": "r²SCAN", "starting_structure": "one between the relaxed Nb3B4 and Ta3B4, both begun in the structure of Nb3B4, which is a calculated one from the Materials Project"}, "ground_state": {"method": "r²SCAN", "program": "dft", "energy_above_hull_meV_per_atom": 3}, "notes_on_the_results": {"notes": ["Among measured and predicted phases the hull is of Nb3B4 (Immm) and Ta2NbB4 (Immm), and lies 5 meV per atom below the end members in this structure, from which the mixing energy is taken.", "The mixing energy takes the end members on the cell's own k-points, and would be −1.8 meV per atom with them on their usual meshes. In our tests on small cells of metals, the k-points left errors of up to 4 meV per atom in the mixing energy.", "The structure is the supercell's average, in Nb3B4's symmetry, and the atoms lie up to 0.01 Å from its sites. A learned potential took the relaxation's first steps, and DFT finished it."]}, "run_times": {"this_property": ["r²SCAN single point, 6 runs (7 atoms): from 5 s (480 k-points, light settings) to 35 s (1,440 k-points) on 4 vCPUs (AMD EPYC), summing to 75 s.", "r²SCAN relaxation (7 atoms, 512 k-points, 5 steps): 11 s on 4 vCPUs (AMD EPYC).", "r²SCAN relaxation (7 atoms, 1,296 k-points, 5 steps): 7 s on 16 vCPUs (AMD EPYC).", "r²SCAN single point with band energies (7 atoms, 640 k-points, bands at 512 k-points): 8 s on 16 vCPUs (AMD EPYC).", "The learned potential PET-MAD, first guess at the structure, which DFT may not use (7 atoms): 16 s on 4 vCPUs (AMD EPYC).", "r²SCAN single point, 6 runs (7 atoms): from 8 s (144 k-points, spin-polarised) to 41 s (1,440 k-points) on 4 vCPUs (Intel Xeon), summing to 1.8 min.", "r²SCAN single point (56 atoms, 180 k-points): 2.0 min on 16 vCPUs (Intel Xeon).", "r²SCAN relaxation (7 atoms, 512 k-points, 7 steps): 21 s on 4 vCPUs (Intel Xeon).", "r²SCAN relaxation, 2 runs (4 steps): 5 s (7 atoms, 1,296 k-points) and 2.4 min (56 atoms, 80 k-points) on 16 vCPUs (AMD EPYC).", "r²SCAN single point with band energies (7 atoms, 640 k-points, bands at 512 k-points): 10 s on 16 vCPUs (Intel Xeon).", "The learned potential PET-MAD, relaxations of the shaken end members, with the choice of their supercell (56 atoms): 25 s on 4 vCPUs (AMD EPYC).", "icet and the learned potential PET-MAD, search for a special quasirandom structure, and its relaxation to start DFT from (56 atoms): 25 s on 4 vCPUs (AMD EPYC).", "Together these used 97 vCPU-minutes.", "Its runs, timed or not, include those on its pure end members."]}}